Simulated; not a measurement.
{"formula": "Bi2Te2Se", "space_group": "R-3m", "property": "effective masses", "method": {"name": "HSE06 with spin–orbit coupling and without phonons, as the bare bands' conductivity masses, averaged over each edge's carriers at 300 K", "program": "dft"}, "notes": ["Coordinates of k are in the reciprocal axes of the conventional cell.", "The remaining notes are on the crystal's structure and ground state.", "The ground state's two gaps alone don't show whether spin–orbit coupling has inverted the bands.", "Without spin–orbit coupling, the gap in r²SCAN+rVV10 of a compound of Pb, Bi or Po can be far wider than the real one, as it is in PbTe and Bi₂Te₃.", "With spin–orbit coupling a gap in r²SCAN+rVV10 is usually too narrow, unless the bands are inverted, so it needn't be nearer the real one than the gap without."], "caution": "Some of these results are doubtful; see the notes after them.", "values": {"electron_mass_mₑ": 0.15, "electron_mass_in_the_lightest_direction_mₑ": 0.11, "electron_mass_in_the_heaviest_direction_mₑ": 1.5, "electron_density_of_states_mass_mₑ": 0.28, "effective_density_of_conduction_states_at_300_K_per_cm3": 3.8e+18, "hole_mass_mₑ": 0.27, "hole_mass_in_the_lightest_direction_mₑ": 0.21, "hole_mass_in_the_heaviest_direction_mₑ": 0.61, "hole_density_of_states_mass_mₑ": 1.6, "effective_density_of_valence_states_at_300_K_per_cm3": 5.2e+19}, "structure": {"cell": {"a": 4.302, "c": 30.935}, "sites": [["Bi", "6c", 0, 0, 0.3931], ["Te", "6c", 0, 0, 0.2168], ["Se", "3a", 0, 0, 0]], "relaxed_in": "r²SCAN+rVV10", "starting_structure": "a calculated one from the Materials Project"}, "ground_state": {"method": "r²SCAN+rVV10", "program": "dft", "energy_above_hull_meV_per_atom": 0, "magnetic_order": "none"}, "notes_on_the_results": {"notes": ["Electrons at 300 K, from the DFT code's levels in HSE06, with spin–orbit coupling. The sums are on a k-mesh of 16,224 points, which is filled where there are carriers. HSE06's levels were found at 24 distinct points, and give a gap of 0.26 eV. The electrons lie in one valley at Γ.", "Over all their valleys, the conductivity mass is 0.11 mₑ in the ab plane and 1.47 along c, with a harmonic mean of 0.15. The density-of-states mass is 0.28 mₑ, and so the complexity factor is 2.5, which is that mass over the conductivity mass's harmonic mean in all three directions, both unrounded, to the power 3/2. Among the calculated states within 0.1 eV of the edge, the next band lies at least 0.96 eV higher at the same wavevector.", "The least direct gap is only 0.27 eV. Light masses often go nearly as that gap, and then share HSE06's error in it. Their mean at 300 K can be well above the mass at the edge itself.", "Holes at 300 K, from the DFT code's levels in HSE06, with spin–orbit coupling. The sums are on a k-mesh of 23,232 points, which is filled where there are carriers. HSE06's levels were found at 175 distinct points, and give a gap of 0.26 eV. The holes lie in six valleys near k = (0, 0.08, 0.97).", "Over all their valleys, the conductivity mass is 0.21 mₑ in the ab plane and 0.61 along c, with a harmonic mean of 0.27. The density-of-states mass is 1.63 mₑ, and so the complexity factor is 14.8, which is that mass over the conductivity mass's harmonic mean in all three directions, both unrounded, to the power 3/2. Among the calculated states within 0.1 eV of the edge, the next band lies at least 0.30 eV lower at the same wavevector."], "on_the_method": {"known_error": "We have no test on so narrow a gap, and in our tests on 15 crystals without moments and with gaps over 1 eV, HSE06's electron masses were typically 10% from the measured ones, while holes' are less sure."}}, "run_times": {"this_property": ["HSE06 single point with band energies (5 atoms, 100 k-points, bands at 3 k-points): 54 s on 16 vCPUs (Intel Xeon).", "r²SCAN single point with band energies, 2 runs (5 atoms, 49 k-points, bands at 56 k-points): 6 s each on 4 vCPUs (AMD EPYC).", "r²SCAN+SOC single point with band energies, 24 runs (5 atoms, 49 k-points): from 16 s (bands at 72 k-points) to 47 s (bands at 89 k-points) on 16 vCPUs, summing to 12 min.", "r²SCAN+SOC single point with band energies, 15 runs (5 atoms, 49 k-points): from 10 s (bands at 1 k-point) to 68 s (bands at 35 k-points) on 4 vCPUs, summing to 5.7 min.", "HSE06+SOC single point with band energies, 12 runs (5 atoms, 49 k-points): from 88 s (bands at 2 k-points) to 33 min (bands at 21 k-points) on 16 vCPUs, summing to 1.9 h.", "Together these used 34 vCPU-hours."]}}